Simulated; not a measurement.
{"formula": "Na3Mn2Se4", "space_group": "C2/c", "property": "Bader charges", "method": {"name": "r²SCAN+rVV10, with Bader's analysis of the density", "program": "our DFT code", "known_error": "In our tests on over 100 crystals, our DFT code's and VASP's mean charges of an element differed by 0.01 e in the median, and by about 0.3 e at most, in perchlorates, where our DFT code's match a calculation with all the electrons."}, "notes": ["Sites are numbered by element in the order of the structure's list, and are given only where an element's atoms differ by 0.05 e or more.", "A Bader charge is not an oxidation state: in a salt it's usually smaller, and in an alloy it also counts how the atoms share the space.", "Our own script averages the atoms' charges, and gives any maximum of the density on a bond between two like atoms of a non-metal or metalloid to those atoms.", "The remaining notes are on the crystal's structure and ground state.", "Without a U, the gap in r²SCAN+rVV10 of a compound with moments on an open d shell can be several times too narrow.", "r²SCAN+rVV10 can choose the wrong magnetic order, or give one to a crystal that really has none."], "caution": "The crystal's structure or ground state is in some doubt; see the notes after the results.", "values": {"mean_charges_e": {"Na": 0.86, "Mn": 1.06, "Se": -1.17}, "charges_of_unlike_sites_e": {"Se1": -1.23, "Se2": -1.11}, "mean_basin_volumes_Å3": {"Na": 9.8, "Mn": 13.9, "Se": 38.6}}, "structure": {"cell": {"a": 13.105, "b": 10.182, "c": 6.345, "beta": 92.75}, "sites": [["Na", "4e", 0, 0.104, 0.25], ["Na", "8f", 0.1171, 0.3714, 0.975], ["Mn", "8f", 0.206, 0.1284, 0.5815], ["Se", "8f", 0.1121, 0.332, 0.486], ["Se", "8f", 0.155, 0.0874, 0.9405]], "relaxed_in": "r²SCAN+rVV10", "starting_structure": "a calculated one from the Alexandria database"}, "ground_state": {"method": "r²SCAN+rVV10", "program": "our DFT code", "energy_above_hull_meV_per_atom": 20, "magnetic_order": "antiferromagnetic"}, "notes_on_the_results": {"notes": ["The remaining notes are on the crystal's structure and ground state.", "In its magnetic order, a distortion shifts atoms by up to 0.02 Å, which is averaged out in the structure that is given."]}, "run_times": {"this_property": ["Our DFT code, r²SCAN+rVV10 single point with Bader charges (36 atoms, 108 k-points, spin-polarised): 8.8 min on 16 vCPUs (Intel Xeon)."]}}